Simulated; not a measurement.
{"formula": "La2IrGa12", "space_group": "P4/nbm", "property": "relaxed structure and formation energy", "method": {"name": "r²SCAN", "program": "dft", "known_error": "On alloys and other crystals with few anions or none in our tests, it missed measured formation enthalpies by 0.05 eV per atom and volumes by 1.5% on average. Its competing phases and elements may have used any of our builds. Put on one zero, their energies agreed within 0.13 meV per atom in nine of ten, but about one magnetic run in fifty ended in another state."}, "notes": ["The values with spin–orbit coupling rest on a further run, with no atom moved. All the others leave it out.", "The hull is built from a list of measured and predicted phases of these elements, in the same method. Most of those were relaxed by a learned potential and then loosely by DFT, which in a few left the potential's cell as it was.", "In our tests the cohesive energies of 22 transition metals missed by 0.4 eV per atom on average, and a compound carries its elements' errors in proportion.", "The states at the Fermi level are averaged over about 0.1 eV.", "A label such as Ga1 counts that element's sites, in the structure's order.", "The formation energy is relative to double hcp La, fcc Ir and α-Ga.", "Our list of phases has no other structure of this formula, so none was compared."], "structure": {"origin_choice": 2, "cell": {"a": 6.11, "c": 15.724}, "sites": [["La", "4h", 0.75, 0.25, 0.2416], ["Ir", "2c", 0.75, 0.25, 0], ["Ga", "4g", 0.25, 0.25, 0.1838], ["Ga", "4g", 0.25, 0.25, 0.3404], ["Ga", "8m", -0.0001, 1.0001, 0.0853], ["Ga", "8m", 0.0498, 0.9502, 0.4263]], "relaxed_in": "r²SCAN", "before_relaxation": {"source": "a calculated one from the Alexandria database", "space_group": "P4/nbm", "origin_choice": 2, "cell": {"a": 6.173, "c": 15.742}, "sites": [["La", "4h", 0.75, 0.25, 0.2407], ["Ir", "2c", 0.75, 0.25, 0], ["Ga", "4g", 0.25, 0.25, 0.1873], ["Ga", "4g", 0.25, 0.25, 0.3461], ["Ga", "8m", 0.0001, 0.9999, 0.0861], ["Ga", "8m", 0.078, 0.922, 0.4315]]}}, "values": {"formation_energy_eV_per_atom": -0.513, "energy_above_hull_meV_per_atom": 4, "cohesive_energy_eV_per_atom": 3.78, "band_gap_eV": 0.0, "states_at_fermi_level_per_eV_per_atom": 0.2, "unenhanced_sommerfeld_coefficient_mJ_per_K2_per_mol_of_atoms": 0.48, "density_g_per_cm3": 7.39, "volume_Å3_per_atom": 19.56, "magnetic_order": "none", "formation_energy_with_spin_orbit_eV_per_atom": -0.511, "band_gap_with_spin_orbit_eV": 0.0, "states_at_fermi_level_with_spin_orbit_per_eV_per_atom": 0.21, "dimensions_of_bonding": 3, "is_polar": false, "nearest_neighbours_Å": {"Ga–Ga": 2.46, "Ir–Ga": 2.54, "La–Ga": 3.19}, "neighbours": {"La": "14 Ga at 3.19 to 3.43 Å", "Ir": "8 Ga at 2.54 Å [cube]", "Ga1": "5 Ga (1 at 2.46 and 4 at 2.66 Å) and 4 La at 3.19 Å", "Ga2": "5 Ga (1 at 2.46 and 4 at 2.58 Å) and 4 La at 3.43 Å", "Ga3": "2 Ir at 2.54 Å, 7 Ga (2 at 2.66, 1 at 2.68 and 4 at 3.05 Å) and 2 La at 3.27 Å", "Ga4": "10 Ga (3 at 2.47 to 2.58 and 7 at 3.11 to 3.46 Å) and 1 La at 3.38 Å"}, "shortest_distances_of_other_pairs_Å": {"La–Ir": 3.8}, "lowest_mixture_of_other_formulas": [{"formula": "La2IrGa10", "space_group": "I4/mmm", "share_of_atoms": 0.867, "formation_energy_eV_per_atom": -0.597, "structure_is_by_analogy": true}, {"formula": "Ga", "share_of_atoms": 0.133}], "energy_above_that_mixture_meV_per_atom": 4}, "notes_on_the_results": {"notes": ["DFT reaches this structure both by itself and after a learned potential has taken the relaxation's first steps. No distortion of lower symmetry was looked for, except any that an order of spins or orbitals brings, so the crystal may be unstable against one.", "The relaxed crystal is itself among the listed phases, one from Alexandria.", "No moments survive from a start with parallel spins."]}, "run_times": {"relaxation_and_ground_state": ["The learned potential PET-MAD, first guess at the structure, which DFT may not use (30 atoms): 13 s on 4 vCPUs (Intel Xeon).", "r²SCAN single point, 3 runs (30 atoms): from 24 s (16 k-points, spin-polarised) to 30 s (64 k-points, light settings) on 4 vCPUs (AMD EPYC), summing to 79 s.", "r²SCAN single point, 2 runs (30 atoms): 19 s (144 k-points) and 24 s (64 k-points, spin-polarised, light settings) on 16 vCPUs (Intel Xeon).", "r²SCAN relaxation, 2 runs (30 atoms): 16 s (32 k-points, 8 steps) and 28 s (72 k-points, 6 steps) on 16 vCPUs (Intel Xeon).", "r²SCAN single point with band energies (30 atoms, 100 k-points, bands at 63 k-points): 29 s on 16 vCPUs (Intel Xeon).", "r²SCAN single point with density of states (30 atoms, 36 k-points, 288-point k-mesh for the density of states): 15 s on 16 vCPUs (Intel Xeon).", "r²SCAN+SOC single point with density of states (30 atoms, 36 k-points, 288-point k-mesh for the density of states): 64 s on 16 vCPUs (Intel Xeon).", "Together these used 58 vCPU-minutes."]}}